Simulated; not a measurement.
{"fragment": "CHNH", "formula": "CH2N", "face": "Ni(111)", "about": "Part of a network of reactions for the thermal atomic layer deposition of Ni on itself. The slab was cut from the crystal at rev-vdW-DF2's lattice (a = 3.497 Å), and is 6.1 Å thick, with its lowest 50% of atoms held. It's a magnet in rev-vdW-DF2, with up to 0.7 μB on an atom, and the learned potentials that proposed its structures take no spin. In rev-vdW-DF2's tests of this slab with Cl, CO and an adatom, a finer k-mesh than the energies' moved an energy of adsorption by up to 0.01 eV (0.8%), a wider cell (where the site was the same) by 0.007 eV (0.4%), and more held layers by 0.01 eV (0.6%), where the percentages are of those energies' mean size. r²SCAN+rVV10 makes the clean slab a stronger magnet than rev-vdW-DF2 does (0.81 μB an atom against 0.65), and can stand apart on it: counted from CH₄ and H₂, it puts a C atom 0.48 eV higher, against at most 0.13 on the pure metals without spin.", "method": "Plane-wave PAW DFT. rev-vdW-DF2 made the structures and vibrations, from starts that learned potentials proposed, and r²SCAN+rVV10, optB88-vdW and RPBE are single points on those structures. optB88-vdW is close kin to rev-vdW-DF2, so their agreement shows little, and RPBE has no dispersion, so it binds large fragments too weakly. A star marks what is adsorbed. Each fragment is alone in its cell on a clean face, where a film that grows is crowded and rough. Energies are electronic, with no zero-point energy unless they say so. The slab is Ni64, with its lowest 32 atoms held, in a cell of 0.85 nm² by 22.5 Å, with a dipole correction. Its k-mesh is 2×2 shifted for structures and 3×3 shifted for energies, which are extrapolated from a Gaussian smearing of 0.2 eV. Each energy had a search for lower electronic states. rev-vdW-DF2's also tested for a magnet, and the other methods have spin only where it found one. Free molecules and solids were relaxed in rev-vdW-DF2 too, in cells and meshes of their own, and each method has one cutoff for them and the slab. Atoms count as bonded within 1.22 times the sum of their covalent radii plus 0.1 Å, and hollows of different stacking aren't told apart. Wavenumbers are with the slab held still, so by the reduced mass the stretch of a bond to one of its atoms is too low, by up to about half where that atom is much the lighter.", "search": "The learned potential PET-MAD relaxed 40 starts, which were made by docking it at random sites. It then tried 16 changes to the lowest. Another learned potential relaxed 96 more starts. DFT relaxed 4 of the proposed structures.", "known_errors": ["Against 9 binding energies of H, O and small molecules on Ru, Rh and Ir, derived from measurements, the mean absolute error was 0.33 eV (29% of the mean size) in rev-vdW-DF2, 0.49 (43%) in r²SCAN+rVV10, 0.33 (29%) in optB88-vdW and 0.29 (25%) in RPBE. In rev-vdW-DF2, all of them were too strong. RPBE's error is mostly that of NH₃ and two alkanes, which it binds too weakly or not at all. In rev-vdW-DF2, 7 differences between them of over 0.2 eV (0.61 on average) were 25% off, and 100% had the right sign. So rev-vdW-DF2 missed our pass mark (0.2 eV and 25%, with differences under 50% off and 85% right in sign). Trends between faces are barely tested. No measured case had a halogen, a precursor or a large ligand, or was on Mo or a compound.", "A random 75 early fragments were searched again, about three times as hard and from another seed. In rev-vdW-DF2 that found a state over 0.1 eV lower (3% of a mean formation energy) in 6 of them, by at most 0.8 eV. The larger ones among them had had about 50 to 65 starts on PET-MAD, where later ones have 112."], "formation_energy_eV": {"reaction": "CH4(g) + NH3(g) → CHNH* + 2.5 H2(g)", "rev-vdW-DF2": 1.21, "r²SCAN+rVV10": 1.35, "optB88-vdW": 1.23, "RPBE": 2.12, "range": "0.91 eV, 62% of their mean size (0.14 eV without RPBE)", "signs": "agree"}, "in_rev-vdW-DF2": {"bonded": "C to 2 Ni; N to 2 Ni", "bonds_to_the_slab_Å": {"C1–Ni(s)": [1.86, 2.02], "N3–Ni(s)": [1.91, 1.99]}, "own_bonds_Å": {"C1–H2": 1.1, "C1–N3": 1.35, "N3–H4": 1.03}, "bader_charge_e": -0.44, "bader_charges_e": {"C1": 0.2, "H2": 0.07, "N3": -1.1, "H4": 0.39}, "work_function_eV": {"clean": 5.33, "with_it": 4.56}, "d_band_centre_of_the_bonded_atoms_when_clean_eV": -1.46, "moment_of_the_cell_μB": {"clean": 41.45, "with_it": 40.22}, "largest_move_of_a_slab_atom_Å": 0.11, "wavenumbers_cm-1": "168 251 296 424 526 641 812 1044 1200 1230 2978 3342", "poses_and_their_eV_above_it_on_the_structures_mesh": [["C to 2 Ni; N to 2 Ni", 0.0], ["C to 3 Ni; N to 3 Ni", 0.03], ["C to 3 Ni; N to 3 Ni", 0.08]], "structure_Å": "C1 0.00 0.00 1.51; H2 -0.57 0.25 2.42; N3 1.35 0.01 1.57; H4 1.83 0.32 2.43; Ni(s) -0.53 -1.01 0.04; Ni(s) 0.77 1.22 0.10; Ni(s) 2.04 -0.99 0.10"}, "run_times": ["a search for a fragment's poses with the learned potential PET-MAD (68 atoms): 156 s on 16 vCPUs (Intel Xeon).", "relaxations with a learned potential, and not DFT (68 atoms): 9 s on one shared H100.", "rev-vdW-DF2 relaxation of a slab, 5 runs (64 to 68 atoms): 78 to 952 s each on 16 vCPUs (AMD EPYC, Intel Xeon).", "rev-vdW-DF2 single point on a slab, with a search for lower electronic states, 4 runs (64 to 68 atoms): 114 to 381 s each on 16 vCPUs (AMD EPYC, Intel Xeon).", "r²SCAN+rVV10 single point on a slab, with a search for lower electronic states, 2 runs (64 to 68 atoms): 550 to 1,120 s each on 16 vCPUs (Intel Xeon).", "optB88-vdW single point on a slab, with a search for lower electronic states, 2 runs (64 to 68 atoms): 158 to 222 s each on 16 vCPUs (AMD EPYC).", "RPBE single point on a slab, with a search for lower electronic states, 2 runs (64 to 68 atoms): 316 to 327 s each on 16 vCPUs (Intel Xeon).", "rev-vdW-DF2 force constants of an adsorbate by finite differences in the DFT code (68 atoms): 536 s on 16 vCPUs (AMD EPYC)."]}